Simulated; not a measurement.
{"formula": "PrYCu2O2S2", "space_group": "P4mm", "property": "effective masses", "method": {"name": "r²SCAN without spin–orbit coupling or phonons, as the bare bands' conductivity masses, averaged over each edge's carriers at 300 K", "program": "Our DFT code and BoltzTraP2 26.3.1", "known_error": "We have no test with 4f electrons in the core, and in our tests against HSE06 with spin–orbit coupling, r²SCAN's mean masses were 8% off for the electrons of 12 semiconductors and 13% off for the holes of nine, which were mostly too light."}, "notes": ["A carrier's mass is the harmonic mean over directions.", "The distance to the next band is the least at one k-point, among the states within 0.1 eV of the edge.", "Real 4f levels, which are left out, can lie within the gap, and then take the place of a band edge.", "The remaining notes are on the crystal's structure and ground state.", "Pr is calculated as trivalent, with its 4f electrons held in the core, so their moment and levels are left out. Its PAW file is pslibrary's, regenerated with an added f projector that was set by agreement with VASP.", "Pr's filled 4f level can really lie above the anions' bands, and narrow the gap greatly.", "r²SCAN puts Cu's and Ag's filled d levels too high, so such a compound's gap is typically 0.6 to 1.1 eV too narrow, and can close."], "structure": {"cell": {"a": 3.885, "c": 8.42}, "sites": [["Pr", "1a", 0, 0, 0], ["Y", "1b", 0.5, 0.5, 0.2837], ["Cu", "2c", 0.5, 0, 0.6401], ["O", "2c", 0.5, 0, 0.1557], ["S", "1a", 0, 0, 0.4784], ["S", "1b", 0.5, 0.5, 0.8127]], "relaxed_in": "r²SCAN", "starting_structure": "a calculated one from the Open Quantum Materials Database"}, "values": {"electron_mass_mₑ": 0.41, "electron_masses_by_direction_mₑ": {"in the ab plane": 0.35, "along c": 0.67}, "electron_density_of_states_mass_mₑ": 0.41, "effective_density_of_conduction_states_at_300_K_per_cm3": 6.6e+18, "conduction_bottom_at": "Γ", "distance_to_the_next_conduction_band_eV": 0.48, "hole_mass_mₑ": 1.3, "hole_masses_by_direction_mₑ": {"in the ab plane": 0.97, "along c": 4.6}, "hole_density_of_states_mass_mₑ": 2.8, "effective_density_of_valence_states_at_300_K_per_cm3": 1.2e+20, "valence_top_at": "Γ", "distance_to_the_next_valence_band_eV": 0.0}, "ground_state": {"method": "r²SCAN", "program": "our DFT code", "energy_above_hull_meV_per_atom": 27, "magnetic_order_without_4f_moments": "none"}, "notes_on_the_results": {"notes": ["Two bands meet at the valence top, to within 5 meV."]}, "run_times": {"this_property": ["Our DFT code, r²SCAN single point with band energies, 5 runs (8 atoms, 72 k-points): from 8 s (bands at 1 k-point) to 31 s (bands at 180 k-points) on 4 vCPUs (Intel Xeon), summing to 1.7 min.", "Our DFT code, r²SCAN single point with band energies, 2 runs (8 atoms, 72 k-points, bands at 320 k-points): 10 to 19 s each on 16 vCPUs (Intel Xeon).", "BoltzTraP2, band interpolation and Boltzmann transport (8 atoms, 4 bands, 424 irreducible k-points): 20 s on 4 vCPUs (AMD EPYC).", "Together these used 16 vCPU-minutes."]}}